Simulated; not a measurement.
{"formula": "LiInSiO4", "space_group": "Pnma", "property": "orbital make-up of the electronic states", "method": {"name": "r²SCAN, with Löwdin's projections of the states", "program": "our DFT code", "known_error": "In our tests on 61 crystals, our DFT code and VASP agreed within 0.05 eV on a centre and 1 point on a share nine times in ten, but another choice of orbitals often changes a share by 10 to 60% of itself, and typically moves a centre by 0.1 eV, or by 0.3 for an early metal's d and 0.7 for a metal's p."}, "notes": ["Our DFT code projects the states on free atoms' orbitals, made orthogonal by Löwdin's method, and our own script averages over energy, so counts and shares are approximate.", "A shell's centre is the mean energy of the middle 80% of its filled states, over all its element's atoms, and its marks are the means around their 10% and 90% points. Its count includes its share of the bonds, so a formally empty shell has one too.", "What a shell has below the lowest energy that is counted, as in the 2s bands of N, O and F, is left out, so its count can be short.", "Energies are from the valence-band top, and states are counted down to −12 eV, or −17 for In 5s. A shell may have gaps between its marks, so its centre is a mean and needn't be a level. Weight in a distant band can pull a mark far out, and the centre too.", "The shares of the highest filled and the lowest empty state are means over any states that are degenerate with them. Those within 0.3 eV can differ, since a flatter band nearby can outweigh that state.", "These states are calculated without spin–orbit coupling, which would split In 5p.", "The remaining notes are on the crystal's structure and ground state.", "The gap in r²SCAN is typically 20 to 30% too narrow, by our tests."], "caution": "Some of these results are doubtful; see the notes after them.", "values": {"filled_shells": {"In 5s": {"electrons_per_atom": 0.5, "centre_eV": -5.13, "lower_mark_eV": -6.4, "upper_mark_eV": -2.9}, "In 5p": {"electrons_per_atom": 0.7, "centre_eV": -3.41, "lower_mark_eV": -5.2, "upper_mark_eV": -1.5}, "Si 3p": {"electrons_per_atom": 0.9, "centre_eV": -3.65, "lower_mark_eV": -5.0, "upper_mark_eV": -2.0}, "O 2p": {"electrons_per_atom": 5.1, "centre_eV": -2.18, "lower_mark_eV": -5.0, "upper_mark_eV": -0.4}}, "shares_within_0.3_eV_of_the_valence_band_top_percent": {"O 2p": 97, "the rest": 2}, "shares_within_0.3_eV_of_the_conduction_band_bottom_percent": {"In 5s": 37, "O 2p": 10, "In 5p": 1, "the rest": 52}, "shares_of_the_highest_filled_state_percent": {"O 2p": 98, "the rest": 2}, "shares_of_the_lowest_empty_state_percent": {"In 5s": 37, "O 2p": 7, "the rest": 56}}, "structure": {"cell": {"a": 10.493, "b": 6.073, "c": 4.846}, "sites": [["Li", "4a", 0, 0, 0], ["In", "4c", 0.2246, 0.25, 0.4768], ["Si", "4c", 0.4119, 0.25, 0.922], ["O", "4c", 0.0543, 0.25, 0.7079], ["O", "4c", 0.4031, 0.25, 0.2531], ["O", "8d", 0.1626, 0.5414, 0.2703]], "relaxed_in": "r²SCAN", "starting_structure": "a measured one from the Crystallography Open Database"}, "ground_state": {"method": "r²SCAN", "program": "our DFT code", "energy_above_hull_meV_per_atom": 0, "magnetic_order": "none"}, "notes_on_the_results": {"notes": ["The rest of the states lies in shells that aren't named, such as most elements' outer s, or in no orbital, as between the atoms. At the conduction-band bottom it is so large that the named shells are a poor description. Most metals' empty p shells aren't projected on, so their neighbours' counts and shares take in part of that weight."]}, "run_times": {"this_property": ["Our DFT code, r²SCAN single point with density of states (28 atoms, 60 k-points, 648-point k-mesh for the density of states): 30 s on 16 vCPUs (AMD EPYC)."]}}